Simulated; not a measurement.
{"step": "Mo(NH3)Cl5* → Mo(HCl)(NH2)Cl4*", "face": "β-Mo₂N(001)", "about": "Part of a network of reactions for the thermal atomic layer deposition of Mo2N on itself. The slab was cut from the crystal at rev-vdW-DF2's lattice (a = 4.244, c = 7.987 Å), and is 10.3 Å thick, with its lowest 67% of atoms held and Mo and N outermost. In rev-vdW-DF2 it had the lowest surface energy of 12 endings with the film's own formula, of 8 low-index faces that aren't polar, each in its smallest cell. In rev-vdW-DF2's tests of this slab with Cl, CO and an adatom, a finer k-mesh than the energies' moved an energy of adsorption by up to 0.03 eV (1.3%), a wider cell (where the site was the same) by 0.01 eV (0.4%), and more held layers by 0.01 eV (0.6%), where the percentages are of those energies' mean size. In rev-vdW-DF2 3.5% of the bulk crystal's phonon modes are imaginary, down to 125i cm⁻¹, so it may distort, though this slab didn't. By that functional's static energies this ending would take up more N wherever the film is stable, so a lone fragment here binds to a face that would probably be partly covered. Vibrations are taken on a rigid slab, so by the reduced mass the stretch of a bond to one of its N, other than H's, can be a quarter or more too low. The film is taken to be this form of the crystal, though it may grow in another, or be amorphous.", "method": "Plane-wave PAW DFT in our DFT code. rev-vdW-DF2 made the structures and vibrations, from starts that learned potentials proposed, and r²SCAN+rVV10, optB88-vdW and RPBE are single points on those structures. optB88-vdW is close kin to rev-vdW-DF2, so their agreement shows little, and RPBE has no dispersion, so it binds large fragments too weakly. A star marks what is adsorbed. Each fragment is alone in its cell on a clean face, where a film that grows is crowded and rough. Energies are electronic, with no zero-point energy unless they say so. The slab is Mo72N36, with its lowest 72 atoms held, in a cell of 1.08 nm² by 27.5 Å, with a dipole correction. Its k-mesh is 2×2 shifted for structures and 3×3 shifted for energies, which are extrapolated from a Gaussian smearing of 0.2 eV. Each energy had a search for lower electronic states. rev-vdW-DF2's also tested for a magnet, and the other methods have spin only where it found one. Wavenumbers are with the slab held still, so by the reduced mass the stretch of a bond to one of its atoms is too low, by up to about half where that atom is much the lighter. Reactants and products are each at their lowest found, and apart, from runs that aren't among those timed here. Atoms count as bonded within 1.22 times the sum of their covalent radii plus 0.1 Å, and hollows of different stacking aren't told apart.", "search": "The learned potential PET-MAD began 36 scans and 80 guesses with the bonds half made, and refined the lowest. Another learned potential climbed from 32 copies of the lowest tops. DFT tried 3 of the lowest paths, and a lower one may exist. Moves between sites and conformers are taken to be faster than the step. One calculator jumped between all these structures, which is the likely cause of any warning on its trajectory's energy.", "known_errors": ["Against 15 barriers of small molecules on Ru, Rh, Ir and NiAl, derived from measurements (three are those of functionals that match molecular beams, one of them RPBE), the mean absolute error was 0.41 eV (46% of the mean size) in rev-vdW-DF2, 0.50 (55%) in r²SCAN+rVV10, 0.35 (39%) in optB88-vdW and 0.16 (18%) in RPBE. On average rev-vdW-DF2 put the 7 from the gas 0.56 eV (77%) too low, the 5 splittings on the surface 0.29 eV (31%) too low and the 3 recombinations 0.28 eV (22%) too high. In rev-vdW-DF2, 29 differences between them of over 0.2 eV (0.87 on average) were 58% off, and 86% had the right sign. So rev-vdW-DF2 missed our pass mark (0.2 eV and 25%, with differences under 50% off and 85% right in sign). RPBE met it. Trends between faces are barely tested. No measured case had a halogen, a precursor or a large ligand, or was on Mo or a silicide.", "In all 26 whole reactions that were checked against tabulated enthalpies (of metal halides, carbonyls and RuO₄), all four methods put the way from the gaseous precursor to the film too far uphill, by a mean 1.6 to 1.9 eV a molecule (47% to 57% of the mean size). Their spread doesn't show this error, and how it's shared among the steps is unknown.", "A random 162 steps were searched again on PET-MAD alone, about three times as hard and from another seed. In rev-vdW-DF2 its top was over 0.1 eV lower (about 14% of a typical barrier) in 24, and that much higher in 11. Only 10 of the lower ones were converged saddles that lead to the products, and those were at most 0.5 eV lower.", "As a test of the program alone, VASP made r²SCAN+rVV10 single points on the same structures for 1099 steps of smaller fragments without spin. Its barriers differed from our DFT code's by a mean 0.004 eV (0.6% of their mean size), and by at most 0.03."], "outcome": "On the lowest proposed path DFT couldn't converge this step's saddle, so the barrier is only an estimate, which may be too high or too low. The top is no stationary point: DFT relaxed it with its reacting coordinates held where PET-MAD's path was highest, and with springs on any other bond within the adsorbate that was about to part. ", "reaction_energy_eV": {"rev-vdW-DF2": 1.45, "r²SCAN+rVV10": 1.26, "optB88-vdW": 1.49, "RPBE": 1.19, "range": "0.30 eV, 22% of their mean size (0.23 eV without RPBE)", "signs": "agree"}, "in_rev-vdW-DF2": {"apart": {"Mo(NH3)Cl5*": "Mo to 1 Mo; Cl to 1 Mo (×4)", "Mo(HCl)(NH2)Cl4*": "Cl to 1 Mo (×3); N to 1 Mo"}, "at_the_top": {"bonds_to_the_slab_Å": {"Mo1–N(s)": [2.12], "Mo1–Mo(s)": [2.54, 2.66, 3.45], "Cl2–Mo(s)": [2.68], "Cl3–Mo(s)": [2.49, 2.64], "Cl5–Mo(s)": [2.48], "Cl6–Mo(s)": [2.42], "N7–Mo(s)": [2.12]}, "own_bonds_Å": {"Mo1–Cl2": 2.89, "Mo1–Cl3": 2.87, "Mo1–Cl4": 2.37, "Mo1–Cl5": 2.67, "Mo1–Cl6": 2.64, "Mo1–N7": 2.17, "Cl2–H10": 1.34}, "bader_charge_e": -1.37, "bader_charges_e": {"Mo1": 1.32, "Cl2": -0.38, "Cl3": -0.56, "Cl4": -0.56, "Cl5": -0.55, "Cl6": -0.54, "N7": -1.16}, "work_function_eV": {"clean": 4.15, "with_it": 5.11}, "d_band_centre_of_the_bonded_atoms_when_clean_eV": -0.32, "largest_move_of_a_slab_atom_Å": 0.29, "wavenumbers_cm-1": "233i 67i 69 71 82 93 103 121 140 145 163 177 185 194 209 231 239 248 270 330 408 452 517 644 766 823 1507 2169 3171 3342", "structure_Å": "Mo1 0.00 0.00 1.80; Cl2 -0.87 2.72 2.27; Cl3 -2.86 0.30 1.83; Cl4 -0.20 0.18 4.15; Cl5 1.93 -1.83 2.11; Cl6 -1.22 -2.30 2.19; N7 1.79 1.22 1.96; H8 2.04 2.21 2.10; H9 2.37 0.69 2.62; H10 0.33 2.15 2.45; Mo(s) -1.30 0.65 -0.28; N(s) 0.22 -0.95 -0.09; Mo(s) 1.70 0.75 -0.11; Mo(s) -1.31 -2.48 -0.22; Mo(s) -1.11 3.61 -0.25; Mo(s) -4.22 0.56 -0.24; Mo(s) 1.83 -2.32 -0.33"}}, "notes": ["In rev-vdW-DF2, optB88-vdW the top lies below the reactants or the products, so the barrier is only the rise to the higher of those."], "doubts": ["Some of these results are doubtful; see the notes after them."], "notes_on_the_results": {"doubts": ["Mo(NH3)Cl5* has a moment in r²SCAN+rVV10 that differs from rev-vdW-DF2's by over 2 μB, so that energy may include the slab's own magnetism.", "Mo(HCl)(NH2)Cl4* has a moment in r²SCAN+rVV10 that differs from rev-vdW-DF2's by over 2 μB, so that energy may include the slab's own magnetism."]}, "run_times": ["a search for a fragment's poses with the learned potential PET-MAD (118 atoms): 2,143 s on 16 vCPUs (Intel Xeon).", "a search for a step's saddles with the learned potential PET-MAD (118 atoms): 4,213 s on 16 vCPUs (Intel Xeon).", "rev-vdW-DF2 search for a saddle and its ends in our DFT code, with the learned potential PET-MAD choosing the steps (118 atoms): 3,920 s on 16 vCPUs (AMD EPYC).", "rev-vdW-DF2 relaxation of a slab in our DFT code (108 atoms): 56 s on 16 vCPUs (AMD EPYC).", "rev-vdW-DF2 single point on a slab in our DFT code, with a search for lower electronic states, 3 runs (108 to 118 atoms): 31 to 1,487 s each on 16 vCPUs (AMD EPYC, Intel Xeon).", "r²SCAN+rVV10 single point on a slab in our DFT code, with a search for lower electronic states, 2 runs (108 to 118 atoms): 227 to 440 s each on 16 vCPUs (AMD EPYC, Intel Xeon).", "optB88-vdW single point on a slab in our DFT code, with a search for lower electronic states, 2 runs (108 to 118 atoms): 95 to 177 s each on 16 vCPUs (AMD EPYC, Intel Xeon).", "RPBE single point on a slab in our DFT code, with a search for lower electronic states, 2 runs (108 to 118 atoms): 122 to 124 s each on 16 vCPUs (Intel Xeon).", "searches for saddles and their ends with a learned potential, and not DFT (118 atoms): 38 s on one shared H100.", "rev-vdW-DF2 force constants of an adsorbate by finite differences in our DFT code, 2 runs (118 atoms): 706 to 715 s each on 16 vCPUs (AMD EPYC)."]}